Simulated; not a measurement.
{"film": "amorphous Ga–Zn oxide (Ga:Zn = 1:2)", "defect": "one added H", "method": "Plane-wave PAW DFT in VASP 6.6.1, with the potentials In_d, Ga_d_GW, Zn, O and H, at 450 eV, in a periodic amorphous cell of about 72 metal atoms, made self-consistent at the one k-point (¼, ¼, ¼). Each run begins with a rough one in PBEsol, which in a charged cell gives a BRMIX warning, as it starts from neutral atoms. Every run is a single point at a structure that r²SCAN relaxed in our DFT code, in a cell that a learned potential had quenched. A defect's structure is a minimum from a search about one site. It needn't be the lowest there, nor its charge the stable one. The cell has one defect for about 100 O, and a uniform background cancels any charge. Its O are matched to the perfect film's by the least movement, which also names any vacant site, and a distance from the defect is from the nearest of that site and its H. r²SCAN and LAK are meta-GGAs, and HSE06 is a screened hybrid. A quadrupole coupling, as NMR sees it, is C_Q = eQV_zz/h, where V_zz is the largest principal value in size of the electric field gradient at the nucleus, with the atoms at rest and no spin. η is that tensor's asymmetry, from 0 to 1, and near 1 the sign of C_Q means little. Q is 2.85783 for ²H, −25.58 for ¹⁷O, 772 for ¹¹⁵In, 107 for ⁷¹Ga and 122 for ⁶⁷Zn, in mb (Pyykkö, Mol. Phys. 116, 1328, 2018), the last good to 8%. The cores are frozen, so their polarisation is left out. The atoms described are any H, any hydroxyl's O, the nearest metal to any H on metal and, where electrons are trapped, the nearby metal or pair of metals whose spheres gain most s electrons in r²SCAN. Beside an H, those must also match the metals that hold the electrons in our DFT code. If that leaves no O or no metal, the most changed one is added, which is that within 4 Å whose 1s level the defect moves most, up or down. In, Ga and Zn count as bonded to O within 2.65, 2.35 and 2.5 Å, and to H within 2.45, 2.2 and 2.25, and H to O within 1.3.", "film's_making": "The film is modelled by 7 cubic, periodic and stoichiometric cells of 156 atoms, with no surface and no hydrogen of their own. A learned potential cooled each from a melt, at 30 K/ps from 1,900 to 700 K, at no pressure. Most compositions were cooled more slowly, but those like this one then tend to crystallise. 1 more of this film's cells was dropped for beginning to crystallise. r²SCAN relaxed the cells to zero pressure, though a cube keeps a shear stress of about 1 GPa, and aged them: it put a vacancy (neutral, and +2) or a proton at each O, or a hydride beside each metal atom, relaxed, undid that and relaxed again, and kept any form that was over 0.04 eV lower with no O–O or metal–metal bond. A wider search can still find lower ones. A sputtered or ALD film isn't made so, and its structure may differ.", "known_errors": "Against PySCF's r²SCAN with all electrons in 11 small molecules, the gradients at In, Ga and Zn were on average 10 to 12% too small with the usual potentials, and 2 to 4% with semicore ones, which free the next s and p shells. With either they were about 4% too small at O, and 3% too large at H. In four cells of amorphous InGaZnO₄, semicore potentials raised In's by 10%, Ga's by 9% and Zn's by 4%. No value here is corrected for that. In five defects' cells with the usual potentials, a cutoff of 600 eV or four k-points moved an element's in r²SCAN by under 1% on average. No larger cell was tried, and no second code has repeated a film.", "lab_check": "Against seven measured couplings of Zn, Ga and O in crystalline oxides and hydroxides, r²SCAN's median miss was 20%, which misses our bar of 15%, LAK's 20% and HSE06's 18%. r²SCAN's were 20 to 26% too small at three Ga, 43% at the one Zn, and up to 17% too large at three O. With semicore potentials, which we tried afterwards, its median miss was 18%. We found none at In or H, or in a film.", "series": "Quadrupole couplings: added H atoms in amorphous Ga–Zn oxide (Ga:Zn = 1:2)", "cell": {"name": "cell 3, site 124", "atoms_with_no_defect": "Ga24 Zn48 O84", "side_Å": 12.61, "film's_density_g/cm³": 5.14}, "charge": "+1", "hydrogen_is": "a hydroxyl", "atoms_within_4_Å_of_the_defect_or_described_below,_by_their_numbers_in_this_cell,_xyz_in_Å": "H 156: 0.00 0.00 0.00; O 125: 0.17 0.81 0.52; O 124: 0.07 -1.53 -1.04; Ga 11: 0.65 2.17 -0.71; Zn 34: -2.02 -1.55 -0.05; Zn 43: 1.98 -0.61 -1.48; O 76: -2.57 0.30 0.34; Zn 24: 0.72 -2.54 0.64; Zn 68: 0.89 0.13 2.57; Ga 20: -1.66 1.31 1.72; O 93: 2.10 1.36 -1.57; O 134: 1.63 -1.54 2.08; O 150: -1.21 -2.47 1.38; O 149: -0.96 2.48 -1.61; O 84: -1.04 0.16 3.02; Zn 52: -2.57 1.28 -1.41; O 101: -0.90 3.00 1.64; Ga 17: 0.03 -2.37 -2.73; O 97: -0.14 0.43 -3.79; O 145: 1.32 3.59 0.25; O 141: 1.58 1.86 2.97; O 129: 3.68 -1.14 -0.79; Zn 70: -1.91 -1.65 3.02; Ga 7: 0.89 3.25 2.06", "about_this_form": ["The film doesn't go back once this defect is undone, so its changes include a lasting rearrangement."], "nuclei": [{"nucleus": "²H of atom 156", "is": "a hydroxyl's H", "neighbours_(and_how_many_O_each_metal_has)": "nearest O at 0.979 and 1.85 Å; its O has Ga at 1.90 Å (4 O), Ga at 2.24 Å (5 O), Zn at 2.28 Å (4 O)", "C_Q_MHz": {"r²SCAN": 0.247, "LAK": 0.246, "HSE06": 0.248}, "η": {"r²SCAN": 0.06, "LAK": 0.07, "HSE06": 0.06}}, {"nucleus": "¹⁷O of atom 125", "is": "a hydroxyl's O", "neighbours_(and_how_many_O_each_metal_has)": "Ga at 1.90 Å (4 O), Ga at 2.24 Å (5 O), Zn at 2.28 Å (4 O); H at 0.979 Å", "from_the_defect_Å": 0.98, "in_the_perfect_film": "Ga at 1.86 Å (4 O), Ga at 2.01 Å (5 O), Zn at 2.07 Å (4 O), Zn at 2.37 Å (4 O)", "moved_from_there_Å": 0.33, "in_the_perfect_film_in_r²SCAN": {"C_Q_MHz": 3.74, "η": 0.86}, "C_Q_MHz": {"r²SCAN": -5.67, "LAK": -5.93, "HSE06": -5.75}, "η": {"r²SCAN": 0.93, "LAK": 0.83, "HSE06": 0.95}}, {"nucleus": "⁶⁷Zn of atom 68", "is": "the most changed metal within 4 Å", "neighbours": "O at 1.90, 1.90, 1.98 and 2.28 Å; nearest metal Ga at 2.92 Å", "from_the_defect_Å": 2.72, "in_the_perfect_film": "O at 1.91, 1.93, 2.00 and 2.37 Å; nearest metal Zn at 2.82 Å", "moved_from_there_Å": 0.51, "in_the_perfect_film_in_r²SCAN": {"C_Q_MHz": 39.8, "η": 0.42}, "C_Q_MHz": {"r²SCAN": 39.1, "LAK": 39.9, "HSE06": 39.8}, "η": {"r²SCAN": 0.5, "LAK": 0.49, "HSE06": 0.53}}], "other_atoms_within_4_Å": {"columns": "the atom (and its neighbours), its distance from the defect in Å, C_Q in MHz in the perfect film in r²SCAN, the same here in r²SCAN, LAK and HSE06, and η here in r²SCAN", "rows": ["O 124 (GaZn3) 1.85 5.65 -3.01 -2.91 3.11 0.99", "Ga 11 (4 O) 2.38 -3.9 14.1 14.3 14.6 0.24", "Zn 34 (4 O) 2.54 21.2 30.1 30.6 30.5 0.65", "Zn 43 (4 O) 2.55 27.8 24.2 24.7 24.5 0.23", "O 76 (GaZn3) 2.61 2.48 2.43 2.32 2.47 0.45", "Zn 24 (5 O, was 4 O) 2.71 24.1 -11.9 -12.1 -12.2 0.98", "Ga 20 (5 O) 2.73 5.4 16.9 17.1 17.5 0.85", "O 93 (GaZn3) 2.95 2.85 2.68 2.56 2.78 0.63", "O 134 (Zn4) 3.06 1.40 -1.62 -1.52 -1.65 0.76", "O 150 (Zn4) 3.07 -1.69 2.27 2.13 2.38 0.71", "O 149 (GaZn3) 3.11 -2.56 -3.00 -2.87 -3.12 0.14", "O 84 (GaZn2, was GaZn3) 3.20 3.03 3.68 3.38 3.82 0.81", "Zn 52 (4 O) 3.20 -4.5 4.9 -4.9 -5.1 1.00", "O 101 (Ga3) 3.53 5.23 5.23 4.89 5.42 0.47", "Ga 17 (4 O) 3.62 -19.4 -21.0 -21.1 -22.1 0.43", "O 97 (Ga2Zn) 3.82 4.32 4.00 3.67 4.17 0.92", "O 145 (Ga2Zn) 3.83 4.58 4.91 4.67 5.02 0.52", "O 141 (GaZn2, was GaZn3) 3.84 2.43 3.55 3.20 3.71 0.66", "O 129 (GaZn2) 3.93 5.43 5.33 5.01 5.48 0.52", "Zn 70 (4 O, was 5 O) 3.94 -22.2 -15.4 -15.7 -16.1 0.73", "Ga 7 (4 O) 3.94 -14.7 16.6 16.6 17.5 0.41"]}, "run_times": ["r²SCAN ground state, with core levels and field gradients, in VASP, 2 runs (156 to 157 atoms): 485 to 633 s each on 16 vCPUs (AMD EPYC, Intel Xeon).", "LAK ground state, with core levels and field gradients, in VASP (157 atoms): 796 s on 16 vCPUs (AMD EPYC).", "HSE06 ground state, with core levels and field gradients, in VASP (157 atoms): 2,604 s on 16 vCPUs (AMD EPYC)."]}